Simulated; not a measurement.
{"formula": "TaIrTe4", "space_group": "Pmn2_1", "property": "Bader charges", "method": {"name": "r²SCAN+rVV10, with Bader's analysis of the density", "program": "our DFT code", "known_error": "In our tests on over 100 crystals, our DFT code's and VASP's mean charges of an element differed by 0.01 e in the median, and by about 0.3 e at most, in perchlorates, where our DFT code's match a calculation with all the electrons."}, "notes": ["Sites are numbered by element in the order of the structure's list, and are given only where an element's atoms differ by 0.05 e or more.", "A Bader charge is not an oxidation state: in a salt it's usually smaller, and in an alloy it also counts how the atoms share the space.", "Our own script averages the atoms' charges, and gives any maximum of the density on a bond between two like atoms of a non-metal or metalloid to those atoms.", "Electrons between the atoms, as in an electride, count as an atom's unless the density has a maximum there.", "The values leave out spin–orbit coupling."], "caution": "The crystal's structure or ground state is in some doubt; see the notes after the results.", "structure": {"cell": {"a": 3.805, "b": 12.533, "c": 13.454}, "sites": [["Ir", "2a", 0, 0.0349, 0], ["Ir", "2a", 0, 0.2537, 0.4928], ["Ta", "2a", 0, 0.5543, 0.0045], ["Ta", "2a", 0, 0.7699, 0.4914], ["Te", "2a", 0, 0.0644, 0.398], ["Te", "2a", 0, 0.1773, 0.8506], ["Te", "2a", 0, 0.3489, 0.1055], ["Te", "2a", 0, 0.3936, 0.6454], ["Te", "2a", 0, 0.5649, 0.3923], ["Te", "2a", 0, 0.694, 0.857], ["Te", "2a", 0, 0.8459, 0.0943], ["Te", "2a", 0, 0.9134, 0.6358]], "relaxed_in": "r²SCAN+rVV10", "starting_structure": "a calculated one from the Materials Project"}, "values": {"mean_charges_e": {"Ir": -0.53, "Ta": 1.43, "Te": -0.22}, "charges_of_unlike_sites_e": {"Te1": 0.25, "Te2": -0.39, "Te3": -0.62, "Te4": -0.37, "Te5": -0.62, "Te6": -0.13, "Te7": 0.26, "Te8": -0.16}, "mean_basin_volumes_Å3": {"Ir": 19.4, "Ta": 14.9, "Te": 31.5}}, "ground_state": {"method": "r²SCAN+rVV10", "program": "our DFT code", "energy_above_hull_meV_per_atom": 0, "magnetic_order": "none"}, "notes_on_the_results": {"notes": ["The remaining notes are on the crystal's structure and ground state.", "The ground state's bands, in r²SCAN+rVV10, touch or overlap only slightly, and that functional can close a real gap."]}, "run_times": {"this_property": ["Our DFT code, r²SCAN+rVV10 single point with Bader charges (24 atoms, 144 k-points): 80 s on 16 vCPUs (AMD EPYC)."]}}